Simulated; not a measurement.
{"material": "amorphous Si₅₁Ca₄₉ oxynitride with 34% N", "family": "silicate glasses and oxynitrides", "design": {"base": "Si", "second": "Ca", "second_percent": 49, "third": null, "third_percent": 0, "fourth": null, "fourth_percent": 0, "nitrogen": 34}, "nominal_atomic_percent": {"Ca": 21.39, "N": 19.16, "O": 37.19, "Si": 22.26}, "method": "One cell of this glass, which learned potentials quenched from the melt and DFT then relaxed. One cell's values scatter about the glass's. Springs kept the hot anions from pairing. So fast a quench leaves more disorder than a real glass has, and the composition may really crystallise or unmix. VASP then calculated the cells in r²SCAN+rVV10 at one k-point, without spin. A cell counts as relaxed if no force is over 0.15 eV/Å. A learned potential proposes how the ions follow a strain or a field, and directions in which it slides are pinned. That can leave one cell's modulus a fifth too high. The moduli are Voigt's averages, an upper bound. Neighbours are counted within 1.32 times the cation's usual distance to its three nearest anions, and their means are over the cations. The mean bond length averages each kind of bond's median. The formation energy is from the elements' crystals and molecules, whose runs had their own cutoff and k-meshes, with no correction. The electrons' responses are plain r²SCAN's. The spectrum is of independent electrons on a finer mesh, with the empty bands raised by HSE06's shift. Tauc's line is fitted where α is 30,000 to 200,000 per cm, and no gap is given where it ends well below the cells' lowest transitions. The index is at 633 nm, from ε∞ in a finite field, with that spectrum's dispersion.", "check_against_measurements": {"summary": "Against measurements on dense films and bulk glasses of oxides and oxynitrides, this method's mean error, and its root-mean-square error in a change, were: density 1% low and 5% (45 cases); Young's modulus 18% low and 21% (29 cases); index 1% high and 3% (34 cases); dielectric constant κ 3% low and 37% (76 cases); Tauc gap 13% low and 23% (31 cases, and 1 with no value). Over amorphous materials of all sorts, they were 1% high and 2% for 50 bond lengths, and 1% high and 13% for 53 coordination numbers. No formation energy or thermal conductivity was compared.", "properties": {"density": {"bar": "met", "least_change_taken_as_resolved": "12%"}, "Young's modulus": {"bar": "missed, with an error in a change of 21% (23% among films), against a bar of 11% and 64% for predicting no change", "least_change_taken_as_resolved": "26%"}, "refractive index": {"bar": "missed, with an error in a change of 4.1% among films, against a bar of 3.5% and 19% for predicting no change", "least_change_taken_as_resolved": "7%"}, "dielectric constant κ": {"bar": "missed, with an error in a change of 37% (45% among films), against a bar of 15% and 90% for predicting no change", "least_change_taken_as_resolved": "45%"}, "Tauc gap": {"bar": "missed, with an error in a change of 23%, against a bar of 9% and 39% for predicting no change", "least_change_taken_as_resolved": "26%"}, "mean bond length": {"bar": "missed, with an error in a change of 2.7% among films, against a bar of 2% and 22% for predicting no change", "least_change_taken_as_resolved": "4%"}, "mean coordination number": {"bar": "missed, with an error in a change of 13% (15% among films), against a bar of 10% and 69% for predicting no change", "least_change_taken_as_resolved": "17%"}}}, "atoms_in_the_cell": {"Ca": 22, "N": 20, "O": 38, "Si": 23}, "density_g_per_cm3": 2.935, "youngs_modulus_gpa": 97.848, "mean_coordination": 5.044, "mean_bond_length_angstrom": 2.134, "formation_energy_ev_per_atom": -2.535, "static_dielectric_constant": 11.561, "refractive_index": 1.81, "tauc_gap_ev": 4.809, "bulk_modulus_gpa": 77.909, "shear_modulus_gpa": 37.906, "electronic_dielectric_constant": 3.191, "hse06_gap_between_levels_at_gamma_ev": 3.897, "failures": [], "structure_from_the_learned_potential": {"cubic_cell_side_angstrom": 11.109, "positions_angstrom": {"Ca": [[10.003, 2.383, 5.043], [9.532, 6.606, 0.721], [7.271, 7.669, 4.616], [2.537, 3.832, 3.76], [10.712, 8.564, 4.459], [2.837, 9.337, 0.242], [2.319, 0.357, 4.543], [5.971, 10.537, 2.949], [3.048, 1.17, 9.62], [6.411, 11.036, 9.546], [8.817, 2.648, 9.748], [5.655, 3.676, 9.653], [0.901, 1.26, 1.48], [8.824, 8.372, 7.494], [0.741, 4.174, 10.668], [4.917, 6.003, 6.241], [1.514, 6.488, 1.742], [0.452, 2.639, 7.632], [7.324, 2.71, 6.676], [5.614, 6.493, 1.865], [0.935, 6.92, 8.769], [6.07, 3.482, 3.546]], "N": [[1.486, 9.699, 6.023], [0.517, 10.266, 0.051], [3.806, 9.609, 4.461], [4.231, 9.075, 6.99], [4.141, 0.708, 5.974], [2.875, 7.378, 5.137], [7.565, 4.136, 8.426], [5.476, 6.083, 10.465], [10.091, 2.173, 2.644], [10.241, 10.196, 7.27], [5.518, 1.566, 2.112], [10.526, 10.605, 2.671], [0.505, 6.787, 6.351], [3.268, 7.72, 9.428], [4.03, 5.186, 8.354], [3.786, 2.792, 0.2], [8.56, 0.627, 4.51], [6.363, 10.053, 5.201], [9.452, 0.336, 9.567], [9.32, 6.296, 4.868]], "O": [[4.13, 10.31, 9.458], [8.124, 3.736, 4.729], [5.375, 1.927, 8.112], [9.751, 3.816, 0.31], [7.115, 5.617, 3.312], [0.266, 6.328, 10.79], [8.748, 9.118, 5.408], [9.507, 6.027, 7.601], [7.257, 7.574, 0.383], [2.593, 4.895, 6.046], [5.165, 7.151, 4.028], [7.661, 3.133, 1.759], [9.471, 4.87, 2.591], [7.024, 6.488, 6.835], [6.885, 1.837, 10.736], [2.872, 1.803, 2.797], [5.943, 8.502, 9.123], [1.34, 5.669, 3.881], [0.047, 8.14, 1.956], [3.293, 0.274, 0.804], [1.777, 4.101, 1.576], [8.018, 0.567, 1.841], [0.583, 1.799, 10.298], [5.091, 3.305, 5.781], [2.985, 2.758, 7.453], [1.12, 0.18, 8.523], [7.932, 6.83, 9.23], [7.334, 8.762, 2.609], [4.239, 4.627, 2.268], [9.404, 1.897, 7.42], [3.387, 7.92, 2.233], [1.378, 4.547, 8.485], [10.763, 4.164, 6.104], [3.027, 5.456, 11.0], [9.173, 9.133, 0.652], [7.782, 10.993, 7.224], [6.497, 10.058, 0.459], [0.713, 1.103, 6.033]], "Si": [[3.946, 6.167, 9.755], [9.321, 3.421, 1.822], [4.449, 2.129, 6.771], [4.846, 10.301, 5.761], [7.899, 5.666, 7.966], [6.959, 1.702, 1.242], [1.693, 6.192, 5.36], [3.31, 4.196, 0.971], [0.017, 0.239, 9.923], [10.654, 9.58, 1.321], [2.757, 4.408, 7.651], [7.591, 9.072, 1.062], [2.889, 8.896, 5.904], [4.308, 8.88, 8.708], [0.634, 10.792, 6.936], [9.281, 0.307, 7.887], [7.931, 10.536, 5.498], [3.936, 1.605, 1.491], [9.293, 0.643, 2.951], [6.562, 7.24, 10.024], [10.294, 5.723, 6.14], [8.531, 5.136, 3.966], [3.822, 8.0, 3.804]]}}, "structure_relaxed_by_dft": {"cubic_cell_side_angstrom": 11.098, "positions_angstrom": {"Ca": [[10.014, 2.385, 5.04], [9.512, 6.59, 0.723], [7.263, 7.664, 4.598], [2.462, 3.821, 3.735], [10.704, 8.551, 4.472], [2.828, 9.329, 0.231], [2.303, 0.35, 4.534], [5.911, 10.508, 2.934], [3.06, 1.168, 9.598], [6.398, 11.034, 9.525], [8.82, 2.641, 9.744], [5.647, 3.673, 9.656], [0.902, 1.255, 1.473], [8.763, 8.373, 7.483], [0.736, 4.179, 10.648], [4.939, 5.928, 6.199], [1.512, 6.487, 1.728], [0.454, 2.635, 7.636], [7.32, 2.706, 6.664], [5.607, 6.489, 1.869], [0.889, 6.915, 8.742], [6.066, 3.481, 3.539]], "N": [[1.492, 9.68, 6.02], [0.514, 10.264, 0.069], [3.81, 9.604, 4.457], [4.24, 9.087, 6.983], [4.132, 0.724, 5.955], [2.883, 7.371, 5.131], [7.561, 4.122, 8.427], [5.463, 6.076, 10.464], [10.095, 2.166, 2.64], [10.227, 10.177, 7.237], [5.517, 1.562, 2.106], [10.523, 10.585, 2.694], [0.508, 6.786, 6.333], [3.265, 7.714, 9.407], [4.036, 5.176, 8.338], [3.786, 2.787, 0.196], [8.562, 0.646, 4.519], [6.359, 10.062, 5.18], [9.44, 0.326, 9.555], [9.304, 6.299, 4.872]], "O": [[4.131, 10.301, 9.452], [8.125, 3.73, 4.723], [5.357, 1.912, 8.128], [9.742, 3.82, 0.312], [7.113, 5.608, 3.3], [0.251, 6.335, 10.767], [8.732, 9.107, 5.394], [9.502, 6.03, 7.599], [7.244, 7.581, 0.385], [2.588, 4.887, 6.026], [5.17, 7.14, 4.026], [7.663, 3.122, 1.77], [9.479, 4.866, 2.601], [7.012, 6.485, 6.846], [6.892, 1.836, 10.725], [2.87, 1.802, 2.791], [5.946, 8.493, 9.111], [1.342, 5.689, 3.857], [0.042, 8.122, 1.96], [3.283, 0.272, 0.803], [1.763, 4.089, 1.561], [8.026, 0.553, 1.841], [0.576, 1.805, 10.273], [5.103, 3.321, 5.81], [2.975, 2.755, 7.449], [1.12, 0.151, 8.527], [7.936, 6.817, 9.239], [7.315, 8.768, 2.611], [4.222, 4.625, 2.268], [9.393, 1.881, 7.4], [3.395, 7.909, 2.227], [1.369, 4.554, 8.469], [10.759, 4.164, 6.105], [3.011, 5.449, 10.977], [9.165, 9.131, 0.664], [7.768, 10.959, 7.225], [6.478, 10.065, 0.457], [0.725, 1.099, 6.039]], "Si": [[3.937, 6.164, 9.736], [9.323, 3.418, 1.828], [4.441, 2.128, 6.775], [4.849, 10.308, 5.762], [7.899, 5.657, 7.972], [6.964, 1.688, 1.246], [1.697, 6.195, 5.344], [3.304, 4.193, 0.962], [0.012, 0.233, 9.919], [10.645, 9.57, 1.337], [2.752, 4.41, 7.637], [7.58, 9.078, 1.061], [2.901, 8.886, 5.9], [4.308, 8.872, 8.693], [0.64, 10.769, 6.934], [9.272, 0.29, 7.876], [7.926, 10.533, 5.486], [3.935, 1.604, 1.485], [9.293, 0.639, 2.961], [6.556, 7.23, 10.018], [10.285, 5.727, 6.135], [8.529, 5.136, 3.966], [3.825, 7.991, 3.804]]}}, "run_times": ["melt and quench on the learned potential PET-MAD-S 1.6 (with VASP's single points, to correct its pressure), 6 runs (96 to 103 atoms): 7,054 to 10,875 s each on 4 vCPUs (AMD EPYC).", "r²SCAN+rVV10 relaxation in VASP, 6 runs (96 to 103 atoms): 418 to 603 s each on 16 vCPUs (AMD EPYC).", "r²SCAN response to a field in VASP, 4 runs (96 to 103 atoms): 1,016 to 2,042 s each on 16 vCPUs (AMD EPYC, Intel Xeon).", "r²SCAN response to a field in VASP (again, by damped steps, as the Born charges had missed their sum rule) (103 atoms): 3,196 s on 16 vCPUs (AMD EPYC).", "r²SCAN+rVV10 force constants in VASP, 4 runs (96 to 103 atoms): 310 to 805 s each on 16 vCPUs (AMD EPYC).", "r²SCAN+rVV10 elastic constants in VASP, 6 runs (96 to 103 atoms): 794 to 1,726 s each on 16 vCPUs (AMD EPYC, Intel Xeon).", "HSE06 levels in VASP, 4 runs (96 to 103 atoms): 137 to 289 s each on 16 vCPUs (AMD EPYC, Intel Xeon).", "r²SCAN optical spectrum in VASP, 4 runs (96 to 103 atoms): 545 to 930 s each on 16 vCPUs (AMD EPYC, Intel Xeon)."]}